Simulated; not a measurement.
{"formula": "Sr4Sb2N", "space_group": "I4/mmm", "property": "orbital make-up of the electronic states", "method": {"name": "r²SCAN+rVV10, with Löwdin's projections of the states", "program": "our DFT code", "known_error": "In our tests on 61 crystals, our DFT code and VASP agreed within 0.05 eV on a centre and 1 point on a share nine times in ten, but another choice of orbitals often changes a share by 10 to 60% of itself, and typically moves a centre by 0.1 eV, or by 0.3 for an early metal's d and 0.7 for a metal's p."}, "notes": ["Our DFT code projects the states on free atoms' orbitals, made orthogonal by Löwdin's method, and our own script averages over energy, so counts and shares are approximate.", "A shell's centre is the mean energy of the middle 80% of its filled states, over all its element's atoms, and its marks are the means around their 10% and 90% points. Its count includes its share of the bonds, so a formally empty shell has one too.", "What a shell has below the lowest energy that is counted, as in the 2s bands of N, O and F, is left out, so its count can be short.", "Energies are from the Fermi level, and states are counted down to −12 eV, or −17 for Sb 5s. A shell may have gaps between its marks, so its centre is a mean and needn't be a level. Weight in a distant band can pull a mark far out, and the centre too.", "Densities of states are of both spins, and are converged to about 5%, except beside narrow peaks and in dips. Those at the Fermi level are averaged over about 0.1 eV, so beside a steep edge they take in its tail.", "The rest of the states lies in shells that aren't named, such as most elements' outer s, or in no orbital, as between the atoms. Most metals' empty p shells aren't projected on, so their neighbours' counts and shares take in part of that weight.", "The empty d shell of Sr is projected on for the shares, and not for the counts.", "The d shell of Sr is wide enough to take in part of the neighbours' states, so its weight at the Fermi level can be too high.", "These states are calculated without spin–orbit coupling, which would split Sb 5p."], "caution": "The crystal's structure or ground state is in some doubt; see the notes after the results.", "values": {"filled_shells": {"Sb 5s": {"electrons_per_atom": 1.8, "centre_eV": -7.76, "lower_mark_eV": -8.0, "upper_mark_eV": -7.7}, "Sb 5p": {"electrons_per_atom": 4.8, "centre_eV": -0.82, "lower_mark_eV": -1.8, "upper_mark_eV": -0.3}, "N 2p": {"electrons_per_atom": 4.7, "centre_eV": -1.1, "lower_mark_eV": -2.0, "upper_mark_eV": -0.3}}, "states_at_the_fermi_level_per_eV_per_atom": 0.5, "mean_states_per_eV_per_atom_in_ranges_from_the_fermi_level": {"−1.5 to 0 eV": 1.2, "−0.3 to 0 eV": 0.79, "0 to 0.3 eV": 0.34, "0 to 1.5 eV": 0.095}, "shares_at_the_fermi_level_percent": {"Sb 5p": 45, "N 2p": 33, "Sr 4d": 18, "the rest": 4}, "states_at_the_fermi_level_per_eV_per_atom_of_its_element": {"Sr 4d": 0.16, "Sb 5s": 0.004, "Sb 5p": 0.79, "N 2p": 1.16}}, "structure": {"cell": {"a": 5.039, "c": 17.026}, "sites": [["Sr", "4c", 0, 0.5, 0], ["Sr", "4e", 0, 0, 0.1642], ["Sb", "4e", 0, 0, 0.3616], ["N", "2a", 0, 0, 0]], "relaxed_in": "r²SCAN+rVV10", "starting_structure": "a calculated one from the Alexandria database"}, "ground_state": {"method": "r²SCAN+rVV10", "program": "our DFT code", "energy_above_hull_meV_per_atom": 60, "magnetic_order": "ferromagnetic", "kind_of_order_is_decided_in_this_method": false}, "notes_on_the_results": {"notes": ["Within 1.5 eV of the Fermi level the density of states, per eV and atom and averaged over about 0.1 eV, is highest (2.24) at −0.65 eV. It stays above half of that from −1.03 to −0.28 eV. Within 1.5 eV of the Fermi level it is lowest (0.000) at +1.25 eV.", "The remaining notes are on the crystal's structure and ground state.", "The magnetic order is undecided, since the lowest states are too close to rank with confidence. DFT often gives a metal weak moments that the real one lacks, so this one's may not be real."]}, "run_times": {"this_property": ["Our DFT code, r²SCAN+rVV10 single point with density of states, 4 runs (7 atoms, 14×14×14 k-mesh for the density of states, spin-polarised): from 43 s (8×8×8 k-mesh) to 68 s (11×11×11 k-mesh) on 16 vCPUs (AMD EPYC), summing to 3.8 min.", "Of these, the runs added for the analysis of the shells (methods run: r²SCAN+rVV10) used 30 vCPU-minutes.", "Of these, the runs added for the analysis of the Fermi level (methods run: r²SCAN+rVV10) used 31 vCPU-minutes.", "A calculation may also rest on runs that weren't added for it."]}}